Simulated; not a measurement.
{"material": "amorphous Hf₀.₇Ga₀.₃O₁.₈₅ on 4H-SiC", "family": "amorphous insulators on GaN and silicon carbide", "design": {"channel": "4H-SiC", "host": "Hf", "guest": "Ga", "share": 0.3, "nitrogen": 0}, "what": "one periodic stack of amorphous Hf₀.₇Ga₀.₃O₁.₈₅ and 4H-SiC(0001), with two interfaces", "formula": "Ga10Hf24C120H24O75Si120", "method": "Quenched from the melt with the learned potential PET-MAD, and partly relaxed in r²SCAN with the channel's inner planes held. The barriers use this stack's line-up, HSE06 edges for the channel, and dielectric-dependent PBE0 edges for the vibrating glass. The channel is two mirrored halves, whose backs are capped with hydrogen and face each other across a gap.", "check_against_measurements": {"summary": "Barriers for holes were compared with 18 photoemission values from three groups, mostly of simple oxides on GaN. A change of insulator within one group's values was 0.63 eV off, against 1.03 eV for predicting no change, but among the metal oxides alone it was hardly better than predicting no change. Barriers for electrons failed the same check (1.6 eV off, no better than no change), and oxynitrides, the interface's own dipole and the other properties are unchecked.", "properties": {"barrier for holes": {"bar": "missed, with an error in a change of 0.63 eV, where 0.5 was allowed and predicting no change gives 1.03", "least_change_taken_as_resolved": "0.65 eV"}}, "failed": {"barrier for electrons": "an error in a change of 1.63 eV, against a bar of 0.50 and 1.60 for predicting no change"}}, "known_limit": "Against 12 measured cases on GaN and SiC, ten of this method's conduction edges were within about 0.8 eV, as often high as low. MgO's was about 3 eV too low, and that of an oxide of Al and Ti 1.5 eV too high. So a change in the barrier for electrons between insulators was no better than predicting none.", "caveats": ["By our own rule, a cell is partly crystallised if its cations' strongest Bragg peak is over half a perfect crystal's. Glassy ones have 0.15 to 0.4 of it, and some lie between.", "The hybrid's gaps of these glasses can miss those of real films by about 2 eV either way. Silica's is 9.9 eV against a measured 8.9 (Afanas'ev and Stesmans, 2000), and MgO's barriers on GaN are 2.3 eV for holes and 0.1 for electrons, against a measured 1.2 and 2.8 (Supardan and colleagues, 2019)."], "against_photoemission": "This very pair wasn't compared. In the check's HfO₂ on 4H-SiC, the insulator's conduction edge over the channel's valence edge is 0.23 eV above one group's measured value, and the barrier for holes is 0.57 eV above one group's measured value. This design may miss by another amount.", "quench_ps": 13.8, "partly_crystallised": false, "strongest_bragg_peak_of_the_cations": 0.285, "barriers_ev": {"electrons": 0.94, "holes": 1.89}, "r2scan_gap_at_one_k_point_ev": 2.725, "largest_force_left_ev_angstrom": 0.046, "structure_from_learned_potential": {"lattice_angstrom": [[9.228, 5.328, 0.0], [-9.228, 5.328, 0.0], [0.0, 0.0, 43.616]], "sites_fractional": [["Si", 0.9945, 0.4958, 0.6276], ["Si", 0.1599, 0.8308, 0.6299], ["Si", 0.9987, 0.9993, 0.6294], ["Si", 0.1636, 0.3299, 0.6307], ["Si", 0.3324, 0.6669, 0.6283], ["Si", 0.3335, 0.165, 0.6289], ["Si", 0.495, 0.4977, 0.6297], ["Si", 0.6627, 0.8337, 0.6291], ["Si", 0.4956, 0.9983, 0.6277], ["Si", 0.6672, 0.3398, 0.6249], ["Si", 0.831, 0.6701, 0.6295], ["Si", 0.8301, 0.1647, 0.6265], ["C", 0.1636, 0.665, 0.6151], ["C", 0.3279, 0.9962, 0.6143], ["C", 0.1656, 0.166, 0.6152], ["C", 0.3287, 0.4979, 0.6152], ["C", 0.4971, 0.8321, 0.6133], ["C", 0.4971, 0.3336, 0.6134], ["C", 0.6625, 0.6655, 0.6151], ["C", 0.832, 0.9986, 0.6143], ["C", 0.6641, 0.1674, 0.6136], ["C", 0.8351, 0.5054, 0.613], ["C", 0.9978, 0.8343, 0.6143], ["C", 0.9989, 0.3317, 0.614], ["Si", 0.1663, 0.6667, 0.571], ["Si", 0.3317, 0.9989, 0.5709], ["Si", 0.1664, 0.1666, 0.5713], ["Si", 0.3324, 0.4994, 0.5712], ["Si", 0.4994, 0.8327, 0.5705], ["Si", 0.499, 0.3335, 0.5704], ["Si", 0.6657, 0.6663, 0.5713], ["Si", 0.8332, 0.9993, 0.5707], ["Si", 0.666, 0.1664, 0.5702], ["Si", 0.8342, 0.5018, 0.5701], ["Si", 0.9998, 0.8338, 0.571], ["Si", 0.0005, 0.3332, 0.5706], ["C", 0.1667, 0.5, 0.5563], ["C", 0.3333, 0.8333, 0.5563], ["C", 0.1667, 1.0, 0.5563], ["C", 0.3333, 0.3333, 0.5563], ["C", 0.5, 0.6667, 0.5563], ["C", 0.5, 0.1667, 0.5563], ["C", 0.6667, 0.5, 0.5563], ["C", 0.8333, 0.8333, 0.5563], ["C", 0.6667, 1.0, 0.5563], ["C", 0.8333, 0.3333, 0.5563], ["C", 0.0, 0.6667, 0.5563], ["C", 0.0, 0.1667, 0.5563], ["Si", 0.1667, 0.5, 0.5129], ["Si", 0.3333, 0.8333, 0.5129], ["Si", 0.1667, 1.0, 0.5129], ["Si", 0.3333, 0.3333, 0.5129], ["Si", 0.5, 0.6667, 0.5129], ["Si", 0.5, 0.1667, 0.5129], ["Si", 0.6667, 0.5, 0.5129], ["Si", 0.8333, 0.8333, 0.5129], ["Si", 0.6667, 1.0, 0.5129], ["Si", 0.8333, 0.3333, 0.5129], ["Si", 0.0, 0.6667, 0.5129], ["Si", 0.0, 0.1667, 0.5129], ["C", 0.1667, 0.6667, 0.4984], ["C", 0.3333, 0.0, 0.4984], ["C", 0.1667, 0.1667, 0.4984], ["C", 0.3333, 0.5, 0.4984], ["C", 0.5, 0.8333, 0.4984], ["C", 0.5, 0.3333, 0.4984], ["C", 0.6667, 0.6667, 0.4984], ["C", 0.8333, 0.0, 0.4984], ["C", 0.6667, 0.1667, 0.4984], ["C", 0.8333, 0.5, 0.4984], ["C", 0.0, 0.8333, 0.4984], ["C", 0.0, 0.3333, 0.4984], ["Si", 0.1667, 0.6667, 0.4551], ["Si", 0.3333, 0.0, 0.4551], ["Si", 0.1667, 0.1667, 0.4551], ["Si", 0.3333, 0.5, 0.4551], ["Si", 0.5, 0.8333, 0.4551], ["Si", 0.5, 0.3333, 0.4551], ["Si", 0.6667, 0.6667, 0.4551], ["Si", 0.8333, 0.0, 0.4551], ["Si", 0.6667, 0.1667, 0.4551], ["Si", 0.8333, 0.5, 0.4551], ["Si", 0.0, 0.8333, 0.4551], ["Si", 0.0, 0.3333, 0.4551], ["C", 1.0, 0.5, 0.4408], ["C", 0.1667, 0.8333, 0.4408], ["C", 0.0, 0.0, 0.4408], ["C", 0.1667, 0.3333, 0.4408], ["C", 0.3333, 0.6667, 0.4408], ["C", 0.3333, 0.1667, 0.4408], ["C", 0.5, 0.5, 0.4408], ["C", 0.6667, 0.8333, 0.4408], ["C", 0.5, 1.0, 0.4408], ["C", 0.6667, 0.3333, 0.4408], ["C", 0.8333, 0.6667, 0.4408], ["C", 0.8333, 0.1667, 0.4408], ["Si", 1.0, 0.5, 0.3974], ["Si", 0.1667, 0.8333, 0.3974], ["Si", 0.0, 0.0, 0.3974], ["Si", 0.1667, 0.3333, 0.3974], ["Si", 0.3333, 0.6667, 0.3974], ["Si", 0.3333, 0.1667, 0.3974], ["Si", 0.5, 0.5, 0.3974], ["Si", 0.6667, 0.8333, 0.3974], ["Si", 0.5, 1.0, 0.3974], ["Si", 0.6667, 0.3333, 0.3974], ["Si", 0.8333, 0.6667, 0.3974], ["Si", 0.8333, 0.1667, 0.3974], ["C", 0.1667, 0.6667, 0.3829], ["C", 0.3333, 0.0, 0.3829], ["C", 0.1667, 0.1667, 0.3829], ["C", 0.3333, 0.5, 0.3829], ["C", 0.5, 0.8333, 0.3829], ["C", 0.5, 0.3333, 0.3829], ["C", 0.6667, 0.6667, 0.3829], ["C", 0.8333, 0.0, 0.3829], ["C", 0.6667, 0.1667, 0.3829], ["C", 0.8333, 0.5, 0.3829], ["C", 0.0, 0.8333, 0.3829], ["C", 0.0, 0.3333, 0.3829], ["H", 0.1667, 0.6667, 0.3584], ["H", 0.3333, 0.0, 0.3584], ["H", 0.1667, 0.1667, 0.3584], ["H", 0.3333, 0.5, 0.3584], ["H", 0.5, 0.8333, 0.3584], ["H", 0.5, 0.3333, 0.3584], ["H", 0.6667, 0.6667, 0.3584], ["H", 0.8333, 0.0, 0.3584], ["H", 0.6667, 0.1667, 0.3584], ["H", 0.8333, 0.5, 0.3584], ["H", 0.0, 0.8333, 0.3584], ["H", 0.0, 0.3333, 0.3584], ["Si", 0.9993, 0.5012, 0.0005], ["Si", 0.1672, 0.837, 0.9999], ["Si", 0.9986, 0.0004, 0.0003], ["Si", 0.1662, 0.3341, 0.9999], ["Si", 0.3342, 0.6738, 0.9997], ["Si", 0.3322, 0.1697, 0.0005], ["Si", 0.5021, 0.5043, 0.9999], ["Si", 0.6665, 0.8352, 0.0011], ["Si", 0.5015, 0.0062, 0.9988], ["Si", 0.6677, 0.3368, 0.9982], ["Si", 0.8327, 0.6667, 0.9998], ["Si", 0.8322, 0.1634, 0.0015], ["C", 0.1664, 0.6696, 0.0138], ["C", 0.3338, 0.0031, 0.0141], ["C", 0.166, 0.1688, 0.0148], ["C", 0.3337, 0.5039, 0.0131], ["C", 0.4998, 0.8386, 0.0144], ["C", 0.5009, 0.3364, 0.0136], ["C", 0.667, 0.6677, 0.0146], ["C", 0.8332, 0.999, 0.0154], ["C", 0.6668, 0.1701, 0.0136], ["C", 0.8327, 0.5004, 0.0141], ["C", 0.9999, 0.8335, 0.014], ["C", 0.0005, 0.3342, 0.0145], ["Si", 0.1667, 0.6674, 0.0576], ["Si", 0.3335, 0.0004, 0.0576], ["Si", 0.1665, 0.1671, 0.0579], ["Si", 0.3335, 0.5007, 0.0574], ["Si", 0.4998, 0.8346, 0.0576], ["Si", 0.5005, 0.334, 0.0574], ["Si", 0.6667, 0.6666, 0.0578], ["Si", 0.8334, 0.9997, 0.0581], ["Si", 0.6663, 0.1673, 0.0574], ["Si", 0.8328, 0.4996, 0.0575], ["Si", 1.0, 0.8332, 0.0576], ["Si", 0.0003, 0.3334, 0.0578], ["C", 0.1667, 0.5, 0.072], ["C", 0.3333, 0.8333, 0.072], ["C", 0.1667, 1.0, 0.072], ["C", 0.3333, 0.3333, 0.072], ["C", 0.5, 0.6667, 0.072], ["C", 0.5, 0.1667, 0.072], ["C", 0.6667, 0.5, 0.072], ["C", 0.8333, 0.8333, 0.072], ["C", 0.6667, 1.0, 0.072], ["C", 0.8333, 0.3333, 0.072], ["C", 0.0, 0.6667, 0.072], ["C", 0.0, 0.1667, 0.072], ["Si", 0.1667, 0.5, 0.1155], ["Si", 0.3333, 0.8333, 0.1155], ["Si", 0.1667, 1.0, 0.1155], ["Si", 0.3333, 0.3333, 0.1155], ["Si", 0.5, 0.6667, 0.1155], ["Si", 0.5, 0.1667, 0.1155], ["Si", 0.6667, 0.5, 0.1155], ["Si", 0.8333, 0.8333, 0.1155], ["Si", 0.6667, 1.0, 0.1155], ["Si", 0.8333, 0.3333, 0.1155], ["Si", 0.0, 0.6667, 0.1155], ["Si", 0.0, 0.1667, 0.1155], ["C", 0.1667, 0.6667, 0.1299], ["C", 0.3333, 0.0, 0.1299], ["C", 0.1667, 0.1667, 0.1299], ["C", 0.3333, 0.5, 0.1299], ["C", 0.5, 0.8333, 0.1299], ["C", 0.5, 0.3333, 0.1299], ["C", 0.6667, 0.6667, 0.1299], ["C", 0.8333, 0.0, 0.1299], ["C", 0.6667, 0.1667, 0.1299], ["C", 0.8333, 0.5, 0.1299], ["C", 0.0, 0.8333, 0.1299], ["C", 0.0, 0.3333, 0.1299], ["Si", 0.1667, 0.6667, 0.1732], ["Si", 0.3333, 0.0, 0.1732], ["Si", 0.1667, 0.1667, 0.1732], ["Si", 0.3333, 0.5, 0.1732], ["Si", 0.5, 0.8333, 0.1732], ["Si", 0.5, 0.3333, 0.1732], ["Si", 0.6667, 0.6667, 0.1732], ["Si", 0.8333, 0.0, 0.1732], ["Si", 0.6667, 0.1667, 0.1732], ["Si", 0.8333, 0.5, 0.1732], ["Si", 0.0, 0.8333, 0.1732], ["Si", 0.0, 0.3333, 0.1732], ["C", 1.0, 0.5, 0.1875], ["C", 0.1667, 0.8333, 0.1875], ["C", 0.0, 0.0, 0.1875], ["C", 0.1667, 0.3333, 0.1875], ["C", 0.3333, 0.6667, 0.1875], ["C", 0.3333, 0.1667, 0.1875], ["C", 0.5, 0.5, 0.1875], ["C", 0.6667, 0.8333, 0.1875], ["C", 0.5, 1.0, 0.1875], ["C", 0.6667, 0.3333, 0.1875], ["C", 0.8333, 0.6667, 0.1875], ["C", 0.8333, 0.1667, 0.1875], ["Si", 1.0, 0.5, 0.2309], ["Si", 0.1667, 0.8333, 0.2309], ["Si", 0.0, 0.0, 0.2309], ["Si", 0.1667, 0.3333, 0.2309], ["Si", 0.3333, 0.6667, 0.2309], ["Si", 0.3333, 0.1667, 0.2309], ["Si", 0.5, 0.5, 0.2309], ["Si", 0.6667, 0.8333, 0.2309], ["Si", 0.5, 1.0, 0.2309], ["Si", 0.6667, 0.3333, 0.2309], ["Si", 0.8333, 0.6667, 0.2309], ["Si", 0.8333, 0.1667, 0.2309], ["C", 0.1667, 0.6667, 0.2454], ["C", 0.3333, 0.0, 0.2454], ["C", 0.1667, 0.1667, 0.2454], ["C", 0.3333, 0.5, 0.2454], ["C", 0.5, 0.8333, 0.2454], ["C", 0.5, 0.3333, 0.2454], ["C", 0.6667, 0.6667, 0.2454], ["C", 0.8333, 0.0, 0.2454], ["C", 0.6667, 0.1667, 0.2454], ["C", 0.8333, 0.5, 0.2454], ["C", 0.0, 0.8333, 0.2454], ["C", 0.0, 0.3333, 0.2454], ["H", 0.1667, 0.6667, 0.2699], ["H", 0.3333, 0.0, 0.2699], ["H", 0.1667, 0.1667, 0.2699], ["H", 0.3333, 0.5, 0.2699], ["H", 0.5, 0.8333, 0.2699], ["H", 0.5, 0.3333, 0.2699], ["H", 0.6667, 0.6667, 0.2699], ["H", 0.8333, 0.0, 0.2699], ["H", 0.6667, 0.1667, 0.2699], ["H", 0.8333, 0.5, 0.2699], ["H", 0.0, 0.8333, 0.2699], ["H", 0.0, 0.3333, 0.2699], ["Hf", 0.9513, 0.8202, 0.701], ["O", 0.6962, 0.3553, 0.8515], ["O", 0.4978, 0.0169, 0.9607], ["O", 0.0424, 0.4748, 0.8461], ["O", 0.2854, 0.6917, 0.841], ["O", 0.3231, 0.1728, 0.9628], ["O", 0.2711, 0.1632, 0.7774], ["Hf", 0.5003, 0.3862, 0.842], ["Hf", 0.9826, 0.1612, 0.6968], ["Hf", 0.0574, 0.0567, 0.7637], ["Hf", 0.4106, 0.8811, 0.8683], ["O", 0.3473, 0.0048, 0.9124], ["O", 0.2199, 0.8331, 0.7876], ["O", 0.2116, 0.7062, 0.8986], ["O", 0.1535, 0.3174, 0.6689], ["O", 0.8262, 0.1807, 0.8446], ["O", 0.9957, 0.9997, 0.6678], ["O", 0.5001, 0.5078, 0.9612], ["O", 0.5352, 0.7761, 0.855], ["Hf", 0.1472, 0.6475, 0.6941], ["O", 0.1635, 0.3328, 0.9612], ["O", 0.8976, 0.9692, 0.722], ["O", 0.5166, 0.6874, 0.7177], ["O", 0.4568, 0.3548, 0.7189], ["Ga", 0.8687, 0.1125, 0.808], ["O", 0.3132, 0.8124, 0.7181], ["O", 0.999, 0.493, 0.9629], ["Ga", 0.2296, 0.046, 0.8822], ["O", 0.6524, 0.8445, 0.666], ["O", 0.1766, 0.8488, 0.9613], ["O", 0.2421, 0.9179, 0.8551], ["O", 0.3426, 0.445, 0.7536], ["O", 0.6737, 0.3746, 0.7585], ["O", 0.8367, 0.6885, 0.6666], ["O", 0.7304, 0.1518, 0.7897], ["O", 0.3215, 0.1832, 0.8516], ["O", 0.0001, 0.6959, 0.8452], ["O", 0.987, 0.6477, 0.7179], ["Hf", 0.8553, 0.5652, 0.7559], ["Ga", 0.8065, 0.3127, 0.6855], ["O", 0.4804, 0.8432, 0.9119], ["O", 0.9028, 0.6708, 0.7938], ["Hf", 0.297, 0.0364, 0.8134], ["O", 0.881, 0.5461, 0.9006], ["Ga", 0.5106, 0.2825, 0.6869], ["O", 0.8844, 0.2662, 0.7207], ["O", 0.5211, 0.337, 0.9127], ["O", 0.6647, 0.3415, 0.96], ["O", 0.6482, 0.5747, 0.8551], ["Hf", 0.3352, 0.3352, 0.9322], ["Hf", 0.7209, 0.5301, 0.9272], ["O", 0.4463, 0.077, 0.7557], ["Hf", 0.6545, 0.162, 0.7475], ["Hf", 0.5605, 0.1644, 0.9231], ["O", 0.1948, 0.1563, 0.9113], ["Hf", 0.224, 0.5248, 0.8741], ["O", 0.347, 0.1653, 0.6659], ["O", 0.5659, 0.0956, 0.8769], ["O", 0.8465, 0.9613, 0.7814], ["O", 0.6556, 0.8254, 0.9644], ["Hf", 0.6301, 0.1632, 0.8293], ["O", 0.6248, 0.2163, 0.7055], ["O", 0.479, 0.4816, 0.6669], ["Ga", 0.1328, 0.9873, 0.9397], ["O", 0.0428, 0.2309, 0.7887], ["Hf", 0.1318, 0.4065, 0.7604], ["O", 0.3485, 0.5129, 0.9116], ["O", 0.5665, 0.7565, 0.7844], ["O", 0.8232, 0.6515, 0.9625], ["O", 0.8338, 0.1718, 0.6646], ["O", 0.8366, 0.1559, 0.9645], ["O", 0.5033, 0.2378, 0.8083], ["O", 0.7811, 0.2634, 0.9143], ["Ga", 0.9325, 0.8058, 0.8246], ["O", 0.9818, 0.4813, 0.6662], ["O", 0.0802, 0.9719, 0.8068], ["O", 0.1368, 0.8099, 0.6676], ["O", 0.1179, 0.2274, 0.7319], ["O", 0.3429, 0.4649, 0.8497], ["Hf", 0.5174, 0.7013, 0.9333], ["O", 0.1179, 0.934, 0.735], ["Hf", 0.9701, 0.3237, 0.9401], ["Hf", 0.3696, 0.485, 0.7066], ["O", 0.0007, 0.9981, 0.9634], ["O", 0.332, 0.672, 0.6671], ["O", 0.8487, 0.8845, 0.8476], ["O", 0.6818, 0.3654, 0.6622], ["O", 0.9981, 0.5001, 0.7724], ["Hf", 0.4549, 0.3362, 0.7662], ["O", 0.3408, 0.6919, 0.9617], ["O", 0.1867, 0.5068, 0.7174], ["O", 0.4941, 0.9908, 0.6647], ["O", 0.673, 0.6838, 0.91], ["O", 0.7898, 0.7032, 0.7358], ["Hf", 0.4297, 0.6328, 0.8156], ["O", 0.6349, 0.969, 0.7306], ["O", 0.0501, 0.3676, 0.8975], ["O", 0.4571, 0.9741, 0.8239], ["Ga", 0.6881, 0.7514, 0.8673], ["Hf", 0.1018, 0.6362, 0.8102], ["Hf", 0.5077, 0.8563, 0.6941], ["O", 0.2405, 0.56, 0.7928], ["Ga", 0.3186, 0.8333, 0.9358], ["O", 0.4917, 0.4751, 0.802], ["Hf", 0.6926, 0.823, 0.7492], ["Ga", 0.2725, 0.9105, 0.7477], ["O", 0.0607, 0.8833, 0.9028], ["Hf", 0.8672, 0.359, 0.8721], ["Ga", 0.0461, 0.7192, 0.886]]}, "structure_after_r2scan": {"lattice_angstrom": [[9.228, 5.328, 0.0], [-9.228, 5.328, 0.0], [0.0, 0.0, 43.616]], "sites_fractional": [["Si", 0.9955, 0.4951, 0.6277], ["Si", 0.161, 0.83, 0.6299], ["Si", 0.0, 0.9989, 0.6291], ["Si", 0.1648, 0.3295, 0.6302], ["Si", 0.334, 0.6665, 0.6283], ["Si", 0.3342, 0.1644, 0.6286], ["Si", 0.4966, 0.4978, 0.6292], ["Si", 0.6642, 0.8334, 0.6288], ["Si", 0.4964, 0.9971, 0.6276], ["Si", 0.668, 0.3389, 0.6251], ["Si", 0.832, 0.6691, 0.6293], ["Si", 0.8315, 0.1641, 0.6265], ["C", 0.1647, 0.6643, 0.6152], ["C", 0.3289, 0.9957, 0.6143], ["C", 0.1666, 0.1655, 0.6149], ["C", 0.3298, 0.4978, 0.615], ["C", 0.4983, 0.8317, 0.6132], ["C", 0.4983, 0.3332, 0.6133], ["C", 0.6639, 0.6655, 0.6149], ["C", 0.8331, 0.9984, 0.6142], ["C", 0.665, 0.1668, 0.6137], ["C", 0.8357, 0.5042, 0.6131], ["C", 0.999, 0.8337, 0.6143], ["C", 0.9996, 0.3313, 0.6139], ["Si", 0.1663, 0.6664, 0.5711], ["Si", 0.3318, 0.9987, 0.5709], ["Si", 0.1666, 0.1664, 0.5712], ["Si", 0.3324, 0.4993, 0.5712], ["Si", 0.4995, 0.8325, 0.5705], ["Si", 0.4993, 0.3334, 0.5704], ["Si", 0.666, 0.6663, 0.5712], ["Si", 0.8334, 0.9993, 0.5707], ["Si", 0.6661, 0.1663, 0.5704], ["Si", 0.8343, 0.5016, 0.5702], ["Si", 0.0001, 0.8338, 0.571], ["Si", 0.0006, 0.3331, 0.5706], ["C", 0.1667, 0.5, 0.5563], ["C", 0.3333, 0.8333, 0.5563], ["C", 0.1667, 1.0, 0.5563], ["C", 0.3333, 0.3333, 0.5563], ["C", 0.5, 0.6667, 0.5563], ["C", 0.5, 0.1667, 0.5563], ["C", 0.6667, 0.5, 0.5563], ["C", 0.8333, 0.8333, 0.5563], ["C", 0.6667, 1.0, 0.5563], ["C", 0.8333, 0.3333, 0.5563], ["C", 0.0, 0.6667, 0.5563], ["C", 0.0, 0.1667, 0.5563], ["Si", 0.1667, 0.5, 0.5129], ["Si", 0.3333, 0.8333, 0.5129], ["Si", 0.1667, 1.0, 0.5129], ["Si", 0.3333, 0.3333, 0.5129], ["Si", 0.5, 0.6667, 0.5129], ["Si", 0.5, 0.1667, 0.5129], ["Si", 0.6667, 0.5, 0.5129], ["Si", 0.8333, 0.8333, 0.5129], ["Si", 0.6667, 1.0, 0.5129], ["Si", 0.8333, 0.3333, 0.5129], ["Si", 0.0, 0.6667, 0.5129], ["Si", 0.0, 0.1667, 0.5129], ["C", 0.1667, 0.6667, 0.4984], ["C", 0.3333, 0.0, 0.4984], ["C", 0.1667, 0.1667, 0.4984], ["C", 0.3333, 0.5, 0.4984], ["C", 0.5, 0.8333, 0.4984], ["C", 0.5, 0.3333, 0.4984], ["C", 0.6667, 0.6667, 0.4984], ["C", 0.8333, 0.0, 0.4984], ["C", 0.6667, 0.1667, 0.4984], ["C", 0.8333, 0.5, 0.4984], ["C", 0.0, 0.8333, 0.4984], ["C", 0.0, 0.3333, 0.4984], ["Si", 0.1667, 0.6667, 0.4551], ["Si", 0.3333, 0.0, 0.4551], ["Si", 0.1667, 0.1667, 0.4551], ["Si", 0.3333, 0.5, 0.4551], ["Si", 0.5, 0.8333, 0.4551], ["Si", 0.5, 0.3333, 0.4551], ["Si", 0.6667, 0.6667, 0.4551], ["Si", 0.8333, 0.0, 0.4551], ["Si", 0.6667, 0.1667, 0.4551], ["Si", 0.8333, 0.5, 0.4551], ["Si", 0.0, 0.8333, 0.4551], ["Si", 0.0, 0.3333, 0.4551], ["C", 1.0, 0.5, 0.4408], ["C", 0.1667, 0.8333, 0.4408], ["C", 0.0, 0.0, 0.4408], ["C", 0.1667, 0.3333, 0.4408], ["C", 0.3333, 0.6667, 0.4408], ["C", 0.3333, 0.1667, 0.4408], ["C", 0.5, 0.5, 0.4408], ["C", 0.6667, 0.8333, 0.4408], ["C", 0.5, 1.0, 0.4408], ["C", 0.6667, 0.3333, 0.4408], ["C", 0.8333, 0.6667, 0.4408], ["C", 0.8333, 0.1667, 0.4408], ["Si", 1.0, 0.5, 0.3974], ["Si", 0.1667, 0.8333, 0.3974], ["Si", 0.0, 0.0, 0.3974], ["Si", 0.1667, 0.3333, 0.3974], ["Si", 0.3333, 0.6667, 0.3974], ["Si", 0.3333, 0.1667, 0.3974], ["Si", 0.5, 0.5, 0.3974], ["Si", 0.6667, 0.8333, 0.3974], ["Si", 0.5, 1.0, 0.3974], ["Si", 0.6667, 0.3333, 0.3974], ["Si", 0.8333, 0.6667, 0.3974], ["Si", 0.8333, 0.1667, 0.3974], ["C", 0.1667, 0.6667, 0.3829], ["C", 0.3333, 0.0, 0.3829], ["C", 0.1667, 0.1667, 0.3829], ["C", 0.3333, 0.5, 0.3829], ["C", 0.5, 0.8333, 0.3829], ["C", 0.5, 0.3333, 0.3829], ["C", 0.6667, 0.6667, 0.3829], ["C", 0.8333, 0.0, 0.3829], ["C", 0.6667, 0.1667, 0.3829], ["C", 0.8333, 0.5, 0.3829], ["C", 0.0, 0.8333, 0.3829], ["C", 0.0, 0.3333, 0.3829], ["H", 0.1667, 0.6667, 0.3584], ["H", 0.3333, 0.0, 0.3584], ["H", 0.1667, 0.1667, 0.3584], ["H", 0.3333, 0.5, 0.3584], ["H", 0.5, 0.8333, 0.3584], ["H", 0.5, 0.3333, 0.3584], ["H", 0.6667, 0.6667, 0.3584], ["H", 0.8333, 0.0, 0.3584], ["H", 0.6667, 0.1667, 0.3584], ["H", 0.8333, 0.5, 0.3584], ["H", 0.0, 0.8333, 0.3584], ["H", 0.0, 0.3333, 0.3584], ["Si", 0.0002, 0.5003, 0.0003], ["Si", 0.1688, 0.8357, 0.9997], ["Si", 0.9998, 0.9993, 0.0], ["Si", 0.1673, 0.3323, 0.9999], ["Si", 0.3355, 0.6714, 0.9997], ["Si", 0.3335, 0.1677, 0.0008], ["Si", 0.5025, 0.502, 0.0004], ["Si", 0.6678, 0.8334, 0.0009], ["Si", 0.5023, 0.0042, 0.999], ["Si", 0.6684, 0.335, 0.9989], ["Si", 0.8337, 0.6654, 0.9997], ["Si", 0.8322, 0.1623, 0.001], ["C", 0.1675, 0.6682, 0.0136], ["C", 0.3348, 0.0013, 0.0142], ["C", 0.1668, 0.1671, 0.0147], ["C", 0.3342, 0.502, 0.0134], ["C", 0.5012, 0.8368, 0.0143], ["C", 0.5017, 0.3347, 0.014], ["C", 0.6681, 0.6664, 0.0147], ["C", 0.8341, 0.9984, 0.015], ["C", 0.6675, 0.1685, 0.0138], ["C", 0.8339, 0.4997, 0.0142], ["C", 0.001, 0.8325, 0.0138], ["C", 0.001, 0.333, 0.0143], ["Si", 0.1668, 0.6671, 0.0574], ["Si", 0.3336, 0.0, 0.0576], ["Si", 0.1664, 0.1667, 0.0578], ["Si", 0.3334, 0.5004, 0.0574], ["Si", 0.5001, 0.8343, 0.0575], ["Si", 0.5006, 0.3337, 0.0575], ["Si", 0.6669, 0.6663, 0.0578], ["Si", 0.8335, 0.9995, 0.0579], ["Si", 0.6664, 0.1669, 0.0574], ["Si", 0.8331, 0.4996, 0.0575], ["Si", 0.0001, 0.8329, 0.0574], ["Si", 0.0002, 0.3331, 0.0577], ["C", 0.1667, 0.5, 0.072], ["C", 0.3333, 0.8333, 0.072], ["C", 0.1667, 1.0, 0.072], ["C", 0.3333, 0.3333, 0.072], ["C", 0.5, 0.6667, 0.072], ["C", 0.5, 0.1667, 0.072], ["C", 0.6667, 0.5, 0.072], ["C", 0.8333, 0.8333, 0.072], ["C", 0.6667, 1.0, 0.072], ["C", 0.8333, 0.3333, 0.072], ["C", 0.0, 0.6667, 0.072], ["C", 0.0, 0.1667, 0.072], ["Si", 0.1667, 0.5, 0.1155], ["Si", 0.3333, 0.8333, 0.1155], ["Si", 0.1667, 1.0, 0.1155], ["Si", 0.3333, 0.3333, 0.1155], ["Si", 0.5, 0.6667, 0.1155], ["Si", 0.5, 0.1667, 0.1155], ["Si", 0.6667, 0.5, 0.1155], ["Si", 0.8333, 0.8333, 0.1155], ["Si", 0.6667, 1.0, 0.1155], ["Si", 0.8333, 0.3333, 0.1155], ["Si", 0.0, 0.6667, 0.1155], ["Si", 0.0, 0.1667, 0.1155], ["C", 0.1667, 0.6667, 0.1299], ["C", 0.3333, 0.0, 0.1299], ["C", 0.1667, 0.1667, 0.1299], ["C", 0.3333, 0.5, 0.1299], ["C", 0.5, 0.8333, 0.1299], ["C", 0.5, 0.3333, 0.1299], ["C", 0.6667, 0.6667, 0.1299], ["C", 0.8333, 0.0, 0.1299], ["C", 0.6667, 0.1667, 0.1299], ["C", 0.8333, 0.5, 0.1299], ["C", 0.0, 0.8333, 0.1299], ["C", 0.0, 0.3333, 0.1299], ["Si", 0.1667, 0.6667, 0.1732], ["Si", 0.3333, 0.0, 0.1732], ["Si", 0.1667, 0.1667, 0.1732], ["Si", 0.3333, 0.5, 0.1732], ["Si", 0.5, 0.8333, 0.1732], ["Si", 0.5, 0.3333, 0.1732], ["Si", 0.6667, 0.6667, 0.1732], ["Si", 0.8333, 0.0, 0.1732], ["Si", 0.6667, 0.1667, 0.1732], ["Si", 0.8333, 0.5, 0.1732], ["Si", 0.0, 0.8333, 0.1732], ["Si", 0.0, 0.3333, 0.1732], ["C", 1.0, 0.5, 0.1875], ["C", 0.1667, 0.8333, 0.1875], ["C", 0.0, 0.0, 0.1875], ["C", 0.1667, 0.3333, 0.1875], ["C", 0.3333, 0.6667, 0.1875], ["C", 0.3333, 0.1667, 0.1875], ["C", 0.5, 0.5, 0.1875], ["C", 0.6667, 0.8333, 0.1875], ["C", 0.5, 1.0, 0.1875], ["C", 0.6667, 0.3333, 0.1875], ["C", 0.8333, 0.6667, 0.1875], ["C", 0.8333, 0.1667, 0.1875], ["Si", 1.0, 0.5, 0.2309], ["Si", 0.1667, 0.8333, 0.2309], ["Si", 0.0, 0.0, 0.2309], ["Si", 0.1667, 0.3333, 0.2309], ["Si", 0.3333, 0.6667, 0.2309], ["Si", 0.3333, 0.1667, 0.2309], ["Si", 0.5, 0.5, 0.2309], ["Si", 0.6667, 0.8333, 0.2309], ["Si", 0.5, 1.0, 0.2309], ["Si", 0.6667, 0.3333, 0.2309], ["Si", 0.8333, 0.6667, 0.2309], ["Si", 0.8333, 0.1667, 0.2309], ["C", 0.1667, 0.6667, 0.2454], ["C", 0.3333, 0.0, 0.2454], ["C", 0.1667, 0.1667, 0.2454], ["C", 0.3333, 0.5, 0.2454], ["C", 0.5, 0.8333, 0.2454], ["C", 0.5, 0.3333, 0.2454], ["C", 0.6667, 0.6667, 0.2454], ["C", 0.8333, 0.0, 0.2454], ["C", 0.6667, 0.1667, 0.2454], ["C", 0.8333, 0.5, 0.2454], ["C", 0.0, 0.8333, 0.2454], ["C", 0.0, 0.3333, 0.2454], ["H", 0.1667, 0.6667, 0.2699], ["H", 0.3333, 0.0, 0.2699], ["H", 0.1667, 0.1667, 0.2699], ["H", 0.3333, 0.5, 0.2699], ["H", 0.5, 0.8333, 0.2699], ["H", 0.5, 0.3333, 0.2699], ["H", 0.6667, 0.6667, 0.2699], ["H", 0.8333, 0.0, 0.2699], ["H", 0.6667, 0.1667, 0.2699], ["H", 0.8333, 0.5, 0.2699], ["H", 0.0, 0.8333, 0.2699], ["H", 0.0, 0.3333, 0.2699], ["Hf", 0.9558, 0.8163, 0.7004], ["O", 0.6987, 0.3584, 0.8516], ["O", 0.4996, 0.0132, 0.9609], ["O", 0.0571, 0.4747, 0.8465], ["O", 0.3105, 0.6875, 0.8428], ["O", 0.3277, 0.171, 0.9632], ["O", 0.276, 0.1556, 0.777], ["Hf", 0.5049, 0.3782, 0.8414], ["Hf", 0.988, 0.1601, 0.6966], ["Hf", 0.0629, 0.0551, 0.7634], ["Hf", 0.4236, 0.8805, 0.8695], ["O", 0.3581, 0.0008, 0.9113], ["O", 0.2319, 0.8327, 0.7869], ["O", 0.2194, 0.7035, 0.8984], ["O", 0.1548, 0.3169, 0.6684], ["O", 0.8365, 0.1878, 0.8441], ["O", 0.9985, 0.9997, 0.6675], ["O", 0.4996, 0.503, 0.9618], ["O", 0.5633, 0.7962, 0.8567], ["Hf", 0.1525, 0.6461, 0.6942], ["O", 0.1652, 0.3294, 0.9612], ["O", 0.9047, 0.9673, 0.7221], ["O", 0.5235, 0.6874, 0.7177], ["O", 0.4649, 0.3517, 0.7177], ["Ga", 0.8806, 0.1259, 0.8067], ["O", 0.3197, 0.8129, 0.7179], ["O", 0.9999, 0.4916, 0.9626], ["Ga", 0.2344, 0.0396, 0.8823], ["O", 0.656, 0.8446, 0.6658], ["O", 0.1802, 0.8476, 0.961], ["O", 0.2442, 0.9056, 0.8554], ["O", 0.3524, 0.438, 0.7522], ["O", 0.6858, 0.3737, 0.7574], ["O", 0.8394, 0.6859, 0.6664], ["O", 0.737, 0.1579, 0.7899], ["O", 0.329, 0.1741, 0.8514], ["O", 0.0086, 0.6845, 0.8412], ["O", 0.9967, 0.6488, 0.7187], ["Hf", 0.8631, 0.5686, 0.757], ["Ga", 0.8087, 0.3113, 0.6853], ["O", 0.487, 0.8374, 0.9129], ["O", 0.8584, 0.6708, 0.7919], ["Hf", 0.3009, 0.0305, 0.8131], ["O", 0.8924, 0.5537, 0.8983], ["Ga", 0.5106, 0.2693, 0.6867], ["O", 0.8842, 0.2646, 0.7208], ["O", 0.5279, 0.3344, 0.9126], ["O", 0.6671, 0.3392, 0.9607], ["O", 0.628, 0.5935, 0.8452], ["Hf", 0.3411, 0.3293, 0.9326], ["Hf", 0.7349, 0.5223, 0.9276], ["O", 0.4564, 0.0836, 0.7546], ["Hf", 0.6675, 0.1629, 0.7466], ["Hf", 0.5673, 0.1624, 0.9235], ["O", 0.2004, 0.1502, 0.9115], ["Hf", 0.2312, 0.516, 0.8749], ["O", 0.3459, 0.1645, 0.6656], ["O", 0.5803, 0.0962, 0.8776], ["O", 0.8532, 0.9696, 0.7813], ["O", 0.6596, 0.8216, 0.9641], ["Hf", 0.6352, 0.1617, 0.8298], ["O", 0.6244, 0.2035, 0.7046], ["O", 0.4816, 0.4844, 0.6663], ["Ga", 0.1288, 0.9792, 0.9394], ["O", 0.0573, 0.2368, 0.789], ["Hf", 0.1543, 0.414, 0.7613], ["O", 0.3514, 0.5065, 0.9127], ["O", 0.5811, 0.7455, 0.7851], ["O", 0.8276, 0.6504, 0.9623], ["O", 0.8374, 0.1707, 0.6647], ["O", 0.8346, 0.1561, 0.9638], ["O", 0.5083, 0.2308, 0.8082], ["O", 0.7877, 0.2785, 0.9145], ["Ga", 0.9353, 0.7982, 0.8235], ["O", 0.9845, 0.4808, 0.6664], ["O", 0.0847, 0.9637, 0.806], ["O", 0.139, 0.8078, 0.6677], ["O", 0.1198, 0.2258, 0.7321], ["O", 0.3462, 0.4504, 0.8518], ["Hf", 0.5223, 0.6932, 0.9336], ["O", 0.1247, 0.9336, 0.7348], ["Hf", 0.9756, 0.323, 0.9404], ["Hf", 0.3784, 0.4849, 0.7058], ["O", 0.0014, 0.9966, 0.963], ["O", 0.3357, 0.6718, 0.6671], ["O", 0.8793, 0.8765, 0.8533], ["O", 0.6824, 0.3631, 0.6625], ["O", 0.0181, 0.5155, 0.7746], ["Hf", 0.4621, 0.3252, 0.765], ["O", 0.344, 0.6872, 0.9617], ["O", 0.1954, 0.5078, 0.7179], ["O", 0.4941, 0.9873, 0.6646], ["O", 0.6731, 0.6647, 0.9091], ["O", 0.7933, 0.6982, 0.7332], ["Hf", 0.465, 0.6331, 0.8197], ["O", 0.6424, 0.9662, 0.7311], ["O", 0.0512, 0.3621, 0.8977], ["O", 0.4641, 0.9717, 0.8249], ["Ga", 0.7063, 0.7555, 0.8691], ["Hf", 0.1387, 0.6388, 0.8109], ["Hf", 0.5143, 0.857, 0.6942], ["O", 0.2676, 0.5581, 0.7944], ["Ga", 0.3227, 0.8285, 0.9359], ["O", 0.4814, 0.4519, 0.8012], ["Hf", 0.7005, 0.8183, 0.749], ["Ga", 0.2826, 0.9155, 0.7469], ["O", 0.0689, 0.878, 0.9026], ["Hf", 0.8766, 0.3646, 0.8716], ["Ga", 0.0616, 0.7231, 0.8822]]}, "definitions": "The barrier for holes is the channel's valence edge less the insulator's, and that for electrons is the insulator's conduction edge less the channel's. By our own rule, the glass's valence edge passes over one filled level for every 20 anions, which in oxides usually puts it 0.2 to 0.7 eV under the highest, and with nitrogen can put it further. Its conduction edge passes over up to as many empty levels that are spread over fewer than ten atoms.", "run_times": ["r²SCAN and HSE06 on the channel's crystal (8 atoms): 8 s on 16 vCPUs (Intel Xeon).", "melt, quench and vibrations of the glass with PET-MAD, 6 runs (114 atoms): 1,248 to 3,515 s each on 4 vCPUs (AMD EPYC, Intel Xeon).", "r²SCAN relaxation of the glass in the DFT code, 6 runs (114 atoms): 141 to 385 s each on 16 vCPUs (AMD EPYC).", "levels of the glass in the DFT code, once with HSE06 and twice with dielectric-dependent PBE0, 6 runs (114 atoms): 635 to 1,113 s each on 16 vCPUs (AMD EPYC, Intel Xeon).", "melt and quench of the insulator on the channel with PET-MAD, 10 runs (277 atoms): 1,128 to 1,745 s each on 16 vCPUs (AMD EPYC).", "r²SCAN relaxation of the stack in the DFT code, 10 runs (373 atoms): 254 to 435 s each on 16 vCPUs (Intel Xeon)."]}